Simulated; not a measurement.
{"formula": "Hg9O2F14", "space_group": "P-3", "property": "Bader charges", "method": {"name": "r²SCAN+rVV10, with Bader's analysis of the density", "program": "our DFT code", "known_error": "In our tests on over 100 crystals, our DFT code's and VASP's mean charges of an element differed by 0.01 e in the median, and by about 0.3 e at most, in perchlorates, where our DFT code's match a calculation with all the electrons."}, "notes": ["Sites are numbered by element in the order of the structure's list, and are given only where an element's atoms differ by 0.05 e or more.", "A Bader charge is not an oxidation state: in a salt it's usually smaller, and in an alloy it also counts how the atoms share the space.", "Our own script averages the atoms' charges, and gives any maximum of the density on a bond between two like atoms of a non-metal or metalloid to those atoms.", "The values leave out spin–orbit coupling.", "The remaining notes are on the crystal's structure and ground state.", "With spin–orbit coupling a gap in r²SCAN+rVV10 is usually too narrow, so it needn't be nearer the real one than the gap without."], "caution": "The crystal's structure or ground state is in some doubt; see the notes after the results.", "structure": {"cell": {"a": 6.662, "c": 9.857}, "sites": [["Hg", "1a", 0, 0, 0], ["Hg", "2d", "1/3", "2/3", 0.0358], ["Hg", "6g", 0.0398, 0.3503, 0.3341], ["O", "2d", "1/3", "2/3", 0.2661], ["F", "2c", 0, 0, 0.2383], ["F", "6g", 0.049, 0.6838, 0.9117], ["F", "6g", 0.0839, 0.3715, 0.59]], "relaxed_in": "r²SCAN+rVV10", "starting_structure": "a calculated one from the Alexandria database"}, "values": {"mean_charges_e": {"Hg": 1.29, "O": -0.93, "F": -0.7}, "charges_of_unlike_sites_e": {"Hg1": 1.36, "Hg2": 1.3, "Hg3": 1.27}, "mean_basin_volumes_Å3": {"Hg": 18.5, "O": 12.1, "F": 13.4}}, "ground_state": {"method": "r²SCAN+rVV10", "program": "our DFT code", "energy_above_hull_meV_per_atom": 19, "magnetic_order": "none"}, "notes_on_the_results": {"notes": ["The remaining notes are on the crystal's structure and ground state.", "The ground state's band edges weren't searched for again with spin–orbit coupling, so its gap with that may be too wide.", "At its size, the gap in r²SCAN+rVV10 is typically 20 to 40% too narrow, by our tests, and can be under half the real one."]}, "run_times": {"this_property": ["Our DFT code, r²SCAN+rVV10 single point with Bader charges (25 atoms, 150 k-points): 69 s on 16 vCPUs (Intel Xeon)."]}}